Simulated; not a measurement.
{"title": "The resistivity that dilute N adds to VSi2", "method": "Plane-wave PAW DFT in our DFT code, at 570 eV with a Fermi–Dirac smearing of 0.1 eV. In a small cell of 72 sites, r²SCAN relaxed each defect from one or more shaken starts with no symmetry, and the lowest end was searched for lower electronic and magnetic states in each functional but LAK, which is run without spin, and only where r²SCAN finds no moment. A moment that gains under 0.01 eV is dropped. That form, and up to two within 0.2 eV of it, were then relaxed with their symmetry held in a large cell of 243 sites at the crystal's own lattice, which chose between them. The resistivity is that of a lone defect in the infinite metal, to all orders in the large cell's self-consistent potential (on 4×4×4 k-points), and is averaged over its equivalent sites and orientations. One at.% is one defect for each 100 of the crystal's atoms. PBEsol, RPBE and LAK take the same structure, scaled to their own volume of the crystal. It's the cold, dilute limit, with no phonons, clusters or Kondo effect, and with no spin–orbit coupling unless that is named.", "our tests": "In our r²SCAN tests on about ten symmetric defects in six good metals, a denser mesh or a smearing of 0.04 eV changed the resistivity by at most 2%, and a cell of half the size by at most 4% (or 5% for one very weak scatterer). On 28 impurities' places, about twice as many fresh starts of the same kinds found nothing lower by more than about 0.01 eV, but other kinds of start often did. The functionals' spread is no bound on the error. Every guest between the sites also had a separate search, which began with it in a host atom's place. That found a lower form for about one in twelve, all in compounds, and their records give that form or tell of it. About half of all the guests between the sites also had a wider search in VASP, which led to a form lower than ours for about 4% of them, so some of the rest probably have one too. Where H, B, C, N, O, F, P, S, Cl or Ar stands for a host atom, it was also searched from farther off that site. That found a lower form or pair at about one site in five, as their records say. Other guests had that search only in a few roomy hosts. About 600 of the searched sites also had a wider search in VASP, which led to a still lower form or pair at about 4% of them, so some of the rest probably have one too.", "lab check": "This method passed its lab check on elemental metals. The main method differed from the measured residual resistivities of 67 solutes and vacancies, in 12 elemental metals, by 30% on average, where our limit for passing is 35%. The 6 vacancies were off by a factor of 1.6 on average (5 too high), and the 12 solutes in cobalt by a factor of 1.6 on average (11 too low). The worst was a magnetic solute, too low by a factor of 4.9 in r²SCAN, but within a quarter in three other functionals. The main method differed from 6 less certain values, among them Ru's only two, by a factor of 2.3 on average. We found no measurement for Rh, Ir or a compound.", "host": {"formula": "VSi2", "structure": "C40", "space group": "P6_222 (180)", "a, b and c in r²SCAN, Å": [4.529, 4.529, 6.33]}, "defects": [{"defect": "N between the sites", "the added resistivity in the dilute limit, in µΩ·cm per at.%, as a mean over directions": {"r²SCAN": 54.6, "PBEsol": 48.9, "RPBE": 51.0, "LAK": 58.5}, "the methods' range, as % of their mean": 18, "that resistivity along each axis, in r²SCAN": {"a": 65.7, "c": 32.5}, "that resistivity from the small cell, in r²SCAN": {"relaxed": 53.9}, "the relaxed defect, in r²SCAN": {"nearest atoms' distances from it, Å (and those of their sites in the perfect crystal)": ["2 Si at 1.71 (1.39)", "1 V at 1.87 (1.68)"], "largest move of a host atom, Å": 0.35, "swelling of the crystal at a fixed number of sites, Å³, from the stress": 10.9, "Bader charge, e": -2.18, "host atoms' median Bader charges, e": {"V": 0.88, "Si": -0.44}}, "search": {"starts": 11, "of which ended in this form": 1, "next lowest ends, in r²SCAN": [{"eV higher, in the small cell": 0.63, "nearest atoms": {"Si": 2, "V": 2}, "shortest distance, Å": 1.8}, {"eV higher, in the small cell": 0.71, "nearest atoms": {"Si": 3, "V": 2}, "shortest distance, Å": 1.76}, {"eV higher, in the small cell": 0.89, "nearest atoms": {"Si": 3, "V": 1}, "shortest distance, Å": 1.69}]}, "doubts": ["Some of these results are doubtful; see the notes after them."], "notes_on_the_results": {"doubts": ["Defects add very much in this crystal, as they do in semimetals. The value is only the slope at vanishing concentration, with the pure, cold crystal's Fermi level. A whole at.% would shift and blur the bands, and may add far less, as it may at room temperature."]}}, {"defect": "N bound to a vacancy on the V site", "the added resistivity in the dilute limit, in µΩ·cm per at.%, as a mean over directions": {"r²SCAN": 72.8, "PBEsol": 64.5, "RPBE": 67.0, "LAK": 77.5}, "the methods' range, as % of their mean": 18, "that resistivity along each axis, in r²SCAN": {"a": 91.6, "c": 35.2}, "that resistivity from the small cell, in r²SCAN": {"relaxed": 72.1, "with the host's atoms left on their sites": 65.7}, "the relaxed defect, in r²SCAN": {"nearest atoms' distances from it, Å (and those of their sites in the perfect crystal)": ["2 Si at 1.71 (1.54)"], "largest move of a host atom, Å": 0.18, "distance from the site's middle, Å": 1.32, "swelling of the crystal at a fixed number of sites, Å³, from the stress": 4.6, "Bader charge, e": -2.11, "host atoms' median Bader charges, e": {"V": 0.88, "Si": -0.44}}, "search": {"starts": 7, "of which ended in this form": 1, "next lowest ends, in r²SCAN": [{"eV higher, in the large cell": 0.0, "nearest atoms": {"Si": 3}, "shortest distance, Å": 1.78}, {"eV higher, in the small cell": 0.61, "nearest atoms": {"Si": 4}, "shortest distance, Å": 1.84}, {"eV higher, in the small cell": 1.2, "nearest atoms": {"Si": 3, "V": 1}, "shortest distance, Å": 1.79}]}, "doubts": ["Some of these results are doubtful; see the notes after them."], "notes_on_the_results": {"doubts": ["Defects add very much in this crystal, as they do in semimetals. The value is only the slope at vanishing concentration, with the pure, cold crystal's Fermi level. A whole at.% would shift and blur the bands, and may add far less, as it may at room temperature.", "Another form lies within 0.04 eV, and may be the real one."]}}, {"defect": "N bound to a vacancy on the Si site", "the added resistivity in the dilute limit, in µΩ·cm per at.%, as a mean over directions": {"r²SCAN": 69.3, "PBEsol": 60.7, "RPBE": 63.0, "LAK": 75.0}, "the methods' range, as % of their mean": 21, "that resistivity along each axis, in r²SCAN": {"a": 77.9, "c": 52.0}, "that resistivity from the small cell, in r²SCAN": {"relaxed": 67.2, "with the host's atoms left on their sites": 62.5}, "the relaxed defect, in r²SCAN": {"nearest atoms' distances from it, Å (and those of their sites in the perfect crystal)": ["1 Si at 1.79 (1.62)", "1 V at 1.84 (1.85)", "1 V at 2.10 (2.24)", "1 V at 2.18 (2.36)"], "largest move of a host atom, Å": 0.2, "distance from the site's middle, Å": 1.09, "swelling of the crystal at a fixed number of sites, Å³, from the stress": 1.1, "Bader charge, e": -1.69, "host atoms' median Bader charges, e": {"V": 0.88, "Si": -0.44}}, "search": {"starts": 7, "of which ended in this form": 2, "next lowest ends, in r²SCAN": [{"eV higher, in the small cell": 0.3, "nearest atoms": {"Si": 2, "V": 2}, "shortest distance, Å": 2.0}, {"eV higher, in the small cell": 1.45, "nearest atoms": {"Si": 1, "V": 4}, "shortest distance, Å": 1.74}, {"eV higher, in the small cell": 2.1, "nearest atoms": {"V": 2, "Si": 2}, "shortest distance, Å": 1.84}]}, "doubts": ["Some of these results are doubtful; see the notes after them."], "notes_on_the_results": {"doubts": ["Defects add very much in this crystal, as they do in semimetals. The value is only the slope at vanishing concentration, with the pure, cold crystal's Fermi level. A whole at.% would shift and blur the bands, and may add far less, as it may at room temperature."]}}], "where it sits": {"about": "Each place's energy over the lowest one's, in eV, with any host atom that it replaces returned to the crystal. Vibrations are left out, and this doesn't say how much dissolves. The energies depend on the host's chemical potentials, and are given at the two outer bounds, where one of its own point defects costs nothing. A compound that forms a second phase first can stop an eV or more short of either. A functional is left out if those defects lack it, or if in it they would form by themselves. A place that is lowest at both bounds is lowest at any composition, and otherwise these don't settle it.", "at the bound that is rich in V": {"between the sites": {"r²SCAN": 0.0, "PBEsol": 0.0, "RPBE": 0.04}, "bound to a vacancy on the V site": {"r²SCAN": 2.83, "PBEsol": 2.92, "RPBE": 2.64}, "bound to a vacancy on the Si site": {"r²SCAN": 0.08, "PBEsol": 0.0, "RPBE": 0.0}}, "at the bound that is rich in Si": {"between the sites": {"r²SCAN": 0.68, "PBEsol": 0.62, "RPBE": 0.64}, "bound to a vacancy on the V site": {"r²SCAN": 0.0, "PBEsol": 0.0, "RPBE": 0.0}, "bound to a vacancy on the Si site": {"r²SCAN": 2.52, "PBEsol": 2.4, "RPBE": 2.23}}, "halfway between those": {"between the sites": {"r²SCAN": 0.0, "PBEsol": 0.0, "RPBE": 0.0}, "bound to a vacancy on the V site": {"r²SCAN": 1.08, "PBEsol": 1.15, "RPBE": 0.98}, "bound to a vacancy on the Si site": {"r²SCAN": 0.96, "PBEsol": 0.89, "RPBE": 0.77}}}, "series": ["The resistivity of N between the sites in conductors for wiring (those whose own defects typically add over 60 µΩ·cm per at.%)", "The resistivity of foreign atoms between the sites of VSi2", "The resistivity of N in place of an atom in conductors for wiring (those whose own defects typically add over 60 µΩ·cm per at.%)", "The resistivity of foreign atoms on the V site of VSi2", "The resistivity of foreign atoms on the Si site of VSi2"], "structures, in r²SCAN": {"crystal": {"primitive vectors, Å": [[4.5288, 0.0, 0.0], [-2.2644, 3.9221, 0.0], [0.0, 0.0, 6.3297]], "atoms, Å": ["V -1.1322 1.961 1.0549", "V 1.1322 1.961 5.2747", "V 2.2644 0 3.1648", "Si 2.2644 2.6445 3.1648", "Si -1.158 3.2833 5.2747", "Si 1.158 3.2833 1.0549", "Si 0 1.2775 3.1648", "Si 3.4224 0.6388 5.2747", "Si 1.1064 0.6388 1.0549"], "supercell, in primitive vectors": [[3, 0, 0], [0, 3, 0], [0, 0, 3]]}, "N between the sites": {"place in the crystal, Å": [-1.132, 1.961, 5.703], "nearest atoms, from there": ["N 0 0 0", "Si -0.124 1.571 -0.661", "Si 0.124 -1.571 -0.661", "V 0 0 1.866", "V 2.171 -0.007 -0.429", "V -2.171 0.007 -0.429", "Si 1.163 -0.661 -2.644", "Si -1.163 0.661 -2.644", "Si -0.026 2.618 1.704", "Si 0.026 -2.618 1.704", "Si 2.24 -1.345 1.722", "Si -2.24 1.345 1.722", "Si 2.305 1.344 1.709", "Si -2.305 -1.344 1.709", "V 1.146 1.981 -2.608", "V -1.146 -1.981 -2.608", "Si 2.264 2.599 -0.423", "Si -2.264 -2.599 -0.423", "Si 2.29 -2.621 -0.409", "Si -2.29 2.621 -0.409", "V -0.005 3.948 -0.415", "V 0.005 -3.948 -0.415", "Si 1.16 -0.704 3.869", "Si -1.16 0.704 3.869", "Si 3.393 0.685 -2.54", "Si -3.393 -0.685 -2.54"]}, "N bound to a vacancy on the V site": {"place in the crystal, Å": [-1.132, 1.961, 1.055], "nearest atoms, from there": ["N 0 0 -1.318", "Si 1.079 -0.61 2.032", "Si -1.079 0.61 2.032", "Si 2.282 -1.329 0.012", "Si -2.282 1.329 0.012", "Si -0.081 1.452 -2.226", "Si 0.081 -1.452 -2.226", "Si -0.019 2.661 0.068", "Si 0.019 -2.661 0.068", "Si 2.324 1.322 0.026", "Si -2.324 -1.322 0.026", "V 2.238 -0.012 -2.12", "V -2.238 0.012 -2.12", "V 1.137 1.964 2.117", "V -1.137 -1.964 2.117", "Si 2.277 2.583 -2.094", "Si -2.277 -2.583 -2.094", "Si -1.145 3.239 2.135", "Si 2.265 -2.608 -2.103", "Si -2.265 2.608 -2.103", "Si 1.145 -3.239 2.135", "Si 3.397 0.675 2.118", "Si -3.397 -0.675 2.118", "Si -0.041 1.313 4.205", "Si 0.041 -1.313 4.205", "V 0.003 3.898 -2.084", "V -0.003 -3.898 -2.084"]}, "N bound to a vacancy on the Si site": {"place in the crystal, Å": [2.264, 2.645, 3.165], "nearest atoms, from there": ["N -0.931 -0.499 0.281", "Si 1.118 0.634 2.058", "Si -1.066 0.614 -2.139", "V -1.133 -0.662 2.106", "V -0.064 -2.482 -0.005", "V -2.205 1.153 0.009", "Si 0.026 2.495 0.012", "Si 2.187 -1.243 0", "V 1.152 -0.684 -2.175", "V 2.328 1.319 0.002", "Si -2.371 -1.479 -0.134", "Si 1.097 1.867 -2.068", "Si -1.106 1.933 2.126", "Si 1.178 -2.001 2.12", "Si -1.148 -2.006 -2.192", "V -1.129 3.232 -2.097", "V 1.141 3.254 2.112", "Si 1.145 -3.265 -2.104", "Si -1.156 -3.28 2.121", "V 3.411 -0.677 2.119", "Si 3.438 0.645 -2.113", "Si -3.437 0.643 2.126", "V -3.415 -0.688 -2.155", "Si -3.4 1.898 -2.103", "Si 1.106 0.642 -4.237"]}}, "run_times": ["r²SCAN relaxation of the perfect crystal in our DFT code (9 atoms): 11 s on 8 vCPUs (AMD EPYC).", "r²SCAN relaxations from several starts, without symmetry, in our DFT code, 3 runs (72 to 73 atoms): 1,222 to 2,388 s each on 16 vCPUs (AMD EPYC, Intel Xeon, Intel Xeon 6975P-C).", "r²SCAN search for lower electronic states in our DFT code, 3 runs (72 to 73 atoms): 447 to 560 s each on 16 vCPUs (AMD EPYC).", "PBEsol stresses of the perfect crystal, for its volume, in our DFT code (9 atoms): 23 s on 8 vCPUs (AMD EPYC).", "PBEsol search for lower electronic states in our DFT code, 3 runs (72 to 73 atoms): 270 to 535 s each on 16 vCPUs (Intel Xeon, Intel Xeon 6975P-C).", "RPBE stresses of the perfect crystal, for its volume, in our DFT code (9 atoms): 23 s on 8 vCPUs (AMD EPYC).", "RPBE search for lower electronic states in our DFT code, 3 runs (72 to 73 atoms): 154 to 295 s each on 16 vCPUs (AMD EPYC, Intel Xeon).", "r²SCAN relaxation in our DFT code, 2 runs (243 to 244 atoms): 704 to 954 s each on 16 vCPUs (Intel Xeon 6975P-C).", "r²SCAN residual resistivity in our DFT code, in which at least one calculation stopped for want of memory, 3 runs: 112 to 228 s each on 16 vCPUs (AMD EPYC, AMD EPYC 9755, Intel Xeon 6975P-C).", "r²SCAN residual resistivity in our DFT code, 3 runs (243 to 244 atoms): 50 to 59 s each on one H100.", "PBEsol residual resistivity in our DFT code, in which at least one calculation stopped for want of memory, 3 runs: 135 to 218 s each on 16 vCPUs (Intel Xeon, Intel Xeon 6975P-C).", "PBEsol residual resistivity in our DFT code, 3 runs (243 to 244 atoms): 43 to 44 s each on one H100.", "RPBE residual resistivity in our DFT code, in which at least one calculation stopped for want of memory, 3 runs: 75 to 274 s each on 16 vCPUs (AMD EPYC, Intel Xeon).", "RPBE residual resistivity in our DFT code, 3 runs (243 to 244 atoms): 48 to 55 s each on one H100.", "LAK stresses of the perfect crystal, for its volume, in our DFT code (9 atoms): 27 s on 8 vCPUs (AMD EPYC).", "LAK residual resistivity in our DFT code, in which at least one calculation stopped for want of memory, 3 runs: 81 to 142 s each on 16 vCPUs (AMD EPYC, Intel Xeon).", "LAK residual resistivity in our DFT code, 3 runs (243 to 244 atoms): 59 to 65 s each on one H100.", "r²SCAN residual resistivity in our DFT code, 5 runs (72 to 73 atoms): 159 to 343 s each on 16 vCPUs (AMD EPYC, Intel Xeon, Intel Xeon 6975P-C).", "r²SCAN single point on the perfect supercell in our DFT code, 2 runs (72 to 243 atoms): 14 to 76 s each on 16 vCPUs (AMD EPYC).", "PBEsol single point on the perfect supercell in our DFT code (243 atoms): 58 s on 16 vCPUs (AMD EPYC).", "RPBE single point on the perfect supercell in our DFT code (243 atoms): 62 s on 16 vCPUs (AMD EPYC).", "r²SCAN stresses of the perfect crystal, for its volume, in our DFT code (9 atoms): 35 s on 8 vCPUs (AMD EPYC).", "r²SCAN relaxation in our DFT code, in which at least one calculation stopped for want of memory, 2 runs: 597 to 665 s each on 16 vCPUs (Intel Xeon, Intel Xeon Platinum 8488C).", "r²SCAN relaxation in our DFT code, 2 runs (243 atoms): 36 to 38 s each on one H100."]}